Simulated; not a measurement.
{"formula": "BaGa2H2", "space_group": "P-3m1", "property": "Seebeck coefficient against doping and temperature", "of": {"carriers": "electrons"}, "method": {"name": "Boltzmann equation at a constant relaxation time, on HSE06's bands with spin–orbit coupling, as our own script fitted them to its levels and r²SCAN's", "program": "The DFT code and BoltzTraP2 26.3.1", "known_error": "In our tests on five undoped semimetals at 300 K, it had the wrong sign in two, and missed the measured coefficients by 8 to 79 μV/K, while it gave another, Fe₂VAl, a false gap of about 1 eV. In later tests with the DFT code on ScAs and WSi₂, whose bands overlap by over 1 eV, it had the right signs, and missed their small coefficients by up to 7 μV/K. Our only test on a doped crystal whose bands overlap by over 0.1 eV in r²SCAN was Cu₃SbSe₄, which is really a semiconductor, and there it missed measured coefficients by up to 370 μV/K."}, "notes": ["BoltzTraP2 interpolated the bands from 698 k-points that symmetry leaves distinct, and misses further points near the edges by about 5 meV.", "Each mass is that of one parabolic band with as many electrons and the same conductivity or Seebeck coefficient. Those are of the electrons alone, and count the undoped crystal's own among them.", "The values without an axis are for grains of all orientations side by side.", "While one sign of carrier conducts, the coefficient depends on how the relaxation time changes with energy, and not on its length. The second set of values has scattering in proportion to the density of states, which in doped crystals missed measurements by more, nearly always falling short, and sometimes had the wrong sign. Among undoped semimetals it had the measured sign in CoSi, NbP, NbAs, TaAs and ScAs, but on r²SCAN's bands not in Fe₂VAl.", "Doping only moves the Fermi level in the static crystal's bands, which is crude at 10²¹ per cm³. Phonon drag and polarons are left out, and whether the crystal can be so doped or so heated isn't calculated."], "caution": "Some of these results are doubtful; see the notes after them.", "structure": {"cell": {"a": 4.513, "c": 4.96}, "sites": [["Ba", "1a", 0, 0, 0], ["Ga", "2d", "1/3", "2/3", 0.468], ["H", "2d", "1/3", "2/3", 0.131]], "relaxed_in": "r²SCAN", "starting_structure": "a measured one, of the deuterated compound, from the Crystallography Open Database"}, "values": {"net_doping_per_cm3": [1e+18, 1e+19, 1e+20, 1e+21], "seebeck_coefficient_microvolt_per_K": {"300 K": [-20, -21, -34, -21], "600 K": [-27, -30, -54, -43], "900 K": [-30, -33, -61, -64]}, "seebeck_coefficient_with_scattering_by_density_of_states_microvolt_per_K": {"300 K": [9, 5, -19, -9], "600 K": [16, 14, -13, -17], "900 K": [12, 11, -8, -26]}, "seebeck_coefficient_by_axis_microvolt_per_K": {"a": {"300 K": [-5, -7, -23, -21], "600 K": [-2, -6, -34, -42], "900 K": [2, -2, -33, -64]}, "c": {"300 K": [-65, -65, -57, -22], "600 K": [-104, -104, -99, -44], "900 K": [-129, -129, -126, -65]}}, "conductivity_over_relaxation_time_1e18_per_ohm_m_s": {"300 K": [17, 18, 22, 95], "600 K": [20, 20, 24, 94], "900 K": [24, 24, 27, 94]}, "conductivity_over_relaxation_time_by_axis_1e18_per_ohm_m_s": {"a": {"300 K": [20, 20, 22, 84], "600 K": [23, 23, 25, 84], "900 K": [27, 27, 29, 84]}, "c": {"300 K": [13, 13, 21, 120], "600 K": [15, 15, 22, 110], "900 K": [17, 18, 25, 110]}}, "undoped_seebeck_coefficient_microvolt_per_K": {"300 K": -19, "600 K": -27, "900 K": -30}, "undoped_seebeck_coefficient_with_scattering_by_density_of_states_microvolt_per_K": {"300 K": 9, "600 K": 17, "900 K": 12}, "undoped_seebeck_coefficient_by_axis_microvolt_per_K": {"a": {"300 K": -5, "600 K": -2, "900 K": 2}, "c": {"300 K": -65, "600 K": -104, "900 K": -128}}, "undoped_conductivity_over_relaxation_time_1e18_per_ohm_m_s": {"300 K": 17, "600 K": 20, "900 K": 24}, "undoped_conductivity_over_relaxation_time_by_axis_1e18_per_ohm_m_s": {"a": {"300 K": 20, "600 K": 23, "900 K": 27}, "c": {"300 K": 13, "600 K": 14, "900 K": 17}}, "undoped_carriers_of_each_sign_per_cm3": {"300 K": 6.7e+19, "600 K": 8.1e+19, "900 K": 1e+20}, "fermi_level_above_the_conduction_band_bottom_eV": {"300 K": [0.09, 0.1, 0.15, 0.51], "600 K": [0.08, 0.09, 0.14, 0.5], "900 K": [0.07, 0.08, 0.13, 0.49]}, "conductivity_mass_in_electron_masses": {"300 K": [0.22, 0.22, 0.23, 0.3], "600 K": [0.23, 0.23, 0.24, 0.3], "900 K": [0.25, 0.25, 0.25, 0.3]}, "seebeck_mass_in_electron_masses": {"300 K": [0.61, 0.61, 0.61, 0.71], "600 K": [0.61, 0.62, 0.62, 0.73], "900 K": [0.63, 0.63, 0.64, 0.75]}, "highest_power_factor_over_relaxation_time_1e10_W_per_m_K2_s": {"300 K": 4.7, "600 K": 18, "900 K": 38}, "doping_at_that_power_factor_per_cm3": {"300 K": 6e+20, "600 K": 7e+20, "900 K": 1e+21}, "seebeck_coefficient_at_that_power_factor_microvolt_per_K": {"300 K": -28, "600 K": -51, "900 K": -64}, "overlap_of_these_bands_eV": 0.38}, "ground_state": {"method": "r²SCAN", "program": "dft", "energy_above_hull_meV_per_atom": 0, "magnetic_order": "none"}, "notes_on_the_results": {"notes": ["The bands are r²SCAN's, corrected by a fit to HSE06's own levels at 84 k-points. Near the edges the fit misses a point that is left out of it by about 10 meV, on average.", "The bands have an overlap of 0.38 eV, against an overlap of 0.42 eV in r²SCAN with spin–orbit coupling. A narrow gap or an overlap can change much with the method, and these results with it.", "Within 0.3 eV of their bottom, the conduction bands have minima at M (3 valleys). Valleys with a barrier of under 15 meV between them count as one.", "If the real crystal has a gap, even HSE06 may leave it too narrow or closed, since the structure was relaxed without one, which can move the bonds that set it.", "The undoped crystal's own electrons and holes change the coefficient by 10 μV/K or more up to 10²⁰ per cm³ at 300 K, up to 10²⁰ at 600 K and up to 10²⁰ at 900 K, and the second set's often at heavier doping and lower temperature too. Those values hang on the overlap, and on giving electrons and holes the same relaxation time.", "The undoped values hang on the overlap, and the coefficient above all on the assumption that electrons and holes have the same relaxation time. At 300, 600 and 900 K the two sets disagree even in its sign, so the bands alone don't settle it.", "The highest power factor is sought among the dopings of 10¹⁷ to 10²¹ per cm³ that give the coefficient the carriers' own sign, and leave the Fermi level within 0.5 eV of the overlap. At 900 K it is still rising at one of those limits. At 300, 600 and 900 K its coefficient is under 100 μV/K in size, so the carriers' own conduction of heat would leave a poor thermoelectric."]}, "run_times": {"this_property": ["r²SCAN+SOC single point with band energies, 8 runs (5 atoms, 9×9×9 k-mesh): from 7 s (bands at 4 k-points) to 14 s (bands at 160 k-points) on 16 vCPUs (AMD EPYC), summing to 77 s.", "Gaussian-process model of a hybrid's correction to the bands, 4 runs: 2 s each on 4 vCPUs (AMD EPYC), summing to 8 s.", "HSE06+SOC single point with band energies, 3 runs (5 atoms, 5×5×5 k-mesh, light settings): from 51 s (bands at 25 k-points) to 56 s (bands at 20 k-points) on 16 vCPUs (AMD EPYC), summing to 2.7 min.", "BoltzTraP2, band interpolation and Boltzmann transport (5 atoms, 4 bands, 698 irreducible k-points): 36 s on 4 vCPUs (AMD EPYC).", "BoltzTraP2, band interpolation and search for valleys (5 atoms, 4 bands, 698 irreducible k-points): 34 s on 4 vCPUs (AMD EPYC).", "Together these used 69 vCPU-minutes."]}}